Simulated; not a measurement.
{"formula": "MgP4", "space_group": "P2_1/c", "property": "surface energy and band edges", "of": {"face": "(1 0 0)", "termination": "half a plane of Mg, with P at 1.30 Å beneath it as cut"}, "method": {"name": "r²SCAN on a slab, with HSE06 for the band edges that are marked so", "program": "dft", "known_error": "In our tests on ten faces, ionisation energies were on average 0.4 eV off in HSE06 and 0.8 in r²SCAN, and up to 1.1 and 1.7 too low (MgO), and seven faces' affinities 0.3 and 0.4 eV off on average, and up to 0.9 and 1.2; the surface energy is untested."}, "notes": ["The cut leaves half of one plane on each side, and a face that ends in a whole plane can have very different values.", "The cut breaks 15.6 Mg–P (2.62 to 2.88 Å) bonds per nm², for the two new faces together.", "The slab is bare and stoichiometric. A learned potential (PET-OMat) chose its cut and starting positions, from which r²SCAN relaxed it, with its middle held. A reconstruction may have been missed."], "values": {"surface_energy_J_per_m2": 0.72, "ionisation_energy_eV": 4.07, "electron_affinity_eV": 3.31, "ionisation_energy_hse06_eV": 4.32, "electron_affinity_hse06_eV": 3.12, "gap_at_face_eV": 0.77, "tensile_surface_stress_averaged_over_directions_N_per_m": -0.7, "outer_atoms_move_out_from_slab_middle_A": {"Mg": -0.98}}, "structure": {"cell": {"a": 5.176, "b": 5.104, "c": 7.56, "beta": 98.76}, "sites": [["Mg", "2a", 0, 0, 0], ["P", "4e", 0.2536, 0.206, 0.7536], ["P", "4e", 0.3975, 0.6086, 0.0994]], "relaxed_in": "r²SCAN", "starting_structure": "a measured one from the Crystallography Open Database", "slab": {"atoms": 40, "thickness_A": 20.5, "surface_cell": {"a": 5.1, "b": 7.56, "gamma": 90.0}}}, "ground_state": {"method": "r²SCAN", "program": "dft", "energy_above_hull_meV_per_atom": 0, "magnetic_order": "none"}, "notes_on_the_results": {"notes": ["The remaining notes are on the crystal's structure and ground state.", "At its size, the gap in r²SCAN is typically 20 to 40% too narrow, by our tests, and can be under half the real one."]}, "run_times": {"this_property": ["The learned potential PET-OMat, first guess at the structure, which DFT may not use (10 atoms): 8 s on 4 vCPUs (AMD EPYC).", "The learned potential PET-OMat, screening and relaxations of candidate slabs, 3 runs (at most 128 atoms): from 59 s (1 face) to 5.0 min (12 faces) on 16 vCPUs, summing to 7.3 min.", "r²SCAN relaxation in a fixed cell, 11 runs (cell with vacuum): from 20 s (20 atoms, 25 k-points, 8 steps) to 90 s (60 atoms, 25 k-points, 7 steps) on 16 vCPUs, summing to 7.9 min.", "r²SCAN single point, 20 runs: from 4 s (20 atoms, 80 k-points) to 4.6 min (60 atoms, 64 k-points, cell with vacuum) on 16 vCPUs, summing to 15 min.", "r²SCAN single point, 6 runs: from 11 s (10 atoms, 168 k-points) to 36 s (30 atoms, 12 k-points, cell with vacuum) on 4 vCPUs (AMD EPYC), summing to 2.3 min.", "r²SCAN single point with band energies, 4 runs (cell with vacuum): from 50 s (30 atoms, 36 k-points, bands at 38 k-points) to 64 s (40 atoms, 24 k-points, bands at 29 k-points) on 16 vCPUs (AMD EPYC), summing to 3.8 min.", "r²SCAN single point with band energies, 2 runs (10 atoms, bands at 1 k-point): 7 s (90 k-points) and 8 s (96 k-points) on 4 vCPUs (AMD EPYC).", "HSE06 single point with band energies (10 atoms, 90 k-points, bands at 1 k-point): 19 s on 16 vCPUs (AMD EPYC).", "HSE06 single point, 5 runs (cell with vacuum): from 3.8 min (20 atoms, 16 k-points) to 24 min (40 atoms, 8 k-points) on 16 vCPUs (AMD EPYC), summing to 57 min.", "Together these used 25 vCPU-hours.", "These runs were for 5 cuts of its faces together."]}}